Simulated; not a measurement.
{"formula": "PbTe", "space_group": "Fm-3m", "property": "the optical frequencies, with the atoms that move in each", "method": {"name": "lattice dynamics at Γ, starting from the crystal as relaxed in optB86b-vdW", "program": "VASP 6.6.1", "run_in": "optB86b-vdW", "as_run": ["VASP calculated the vibrations at Γ from displacements in optB86b-vdW, for the relaxed crystal."], "in_general": "The harmonic frequencies at the zone centre of the primitive cell are calculated in the ground state's own method and magnetic order, for a metal or an insulator. They leave out the longitudinal shift, anharmonicity and the rest of the zone, so they can't show that a crystal is stable. Against 15 or more crystals' measurements, r²SCAN's and HSE06's highest frequency was typically 2 or 3% off, more if soft. Our DFT code gives the force constants, or VASP the forces on displaced atoms, from which our own scripts take them. The scripts impose the crystal's symmetry and the acoustic sum rule, and find the modes."}, "notes": ["VASP calculated the vibrations at Γ from displacements in optB86b-vdW, for the relaxed crystal."], "values": {"lowest_optical_vibration_at_Γ_in_cm⁻¹": 41, "highest_vibration_at_Γ_without_the_longitudinal_shift_in_cm⁻¹": 41}, "structure": {"cell": {"a": 6.505}, "sites": [["Pb", "4a", 0, 0, 0], ["Te", "4b", 0.5, 0.5, 0.5]], "relaxed_in": "optB86b-vdW", "starting_structure": "a measured one from the Crystallography Open Database"}, "notes_on_the_results": {"notes": ["Optical vibrations at Γ in cm⁻¹: 41 (×3). Its kinetic energy is 62% Te and 38% Pb. In a polar crystal these are the transverse frequencies.", "Each element's frequency in cm⁻¹, if one of its atoms moved in every primitive cell, all in step, with the other atoms held, as a root mean square over sites and directions: Pb 25 and Te 32. The root mean square of all the frequencies at Γ, with the three acoustic ones as zero, is 29 cm⁻¹."]}, "run_times": {"this_calculation": ["VASP, optB86b-vdW forces in one displaced cell for Γ phonons, 4 runs (2 atoms): from 31 s (8×8×8 k-mesh) to 51 s (13×13×13 k-mesh) on 16 vCPUs (AMD EPYC), summing to 2.8 min."]}}